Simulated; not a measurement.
{"formula": "MnPd6Ga2", "space_group": "C2/m", "property": "relaxed structure and formation energy", "method": {"name": "r²SCAN", "program": "dft", "known_error": "On magnetic metals in our tests, it missed measured formation enthalpies by 0.08 eV per atom and volumes by 2% on average. Its competing phases and elements may have used any of our builds. Put on one zero, their energies agreed within 0.13 meV per atom in nine of ten, but about one magnetic run in fifty ended in another state."}, "notes": ["A learned potential took the relaxation's first steps, and DFT finished it. No distortion of lower symmetry was looked for, except any that an order of spins or orbitals brings, so the crystal may be unstable against one.", "The hull is built from a list of measured and predicted phases of these elements, in the same method. Most of those were relaxed by a learned potential and then loosely by DFT, which in a few left the potential's cell as it was.", "In our tests the cohesive energies of 22 transition metals missed by 0.4 eV per atom on average, and a compound carries its elements' errors in proportion.", "The states at the Fermi level are averaged over about 0.1 eV.", "A label such as Pd1 counts that element's sites, in the structure's order.", "Our list of phases has no other structure of this formula, so none was compared.", "r²SCAN can give a metal moments that are too large, or that the real one lacks, and can choose the wrong order."], "structure": {"cell": {"a": 8.28, "b": 4.053, "c": 8.048, "beta": 101.91}, "sites": [["Mn", "2a", 0, 0, 0], ["Pd", "4i", 0.006, 0, 0.3191], ["Pd", "4i", 0.3374, 0, 0.4452], ["Pd", "4i", 0.3386, 0, 0.0989], ["Ga", "4i", 0.3168, 0, 0.7612]], "relaxed_in": "r²SCAN", "before_relaxation": {"source": "a calculated one from the Alexandria database", "space_group": "C2/m", "cell": {"a": 8.409, "b": 4.09, "c": 8.094, "beta": 103.32}, "sites": [["Mn", "2a", 0, 0, 0], ["Pd", "4i", 0.0041, 0, 0.3202], ["Pd", "4i", 0.3363, 0, 0.4439], ["Pd", "4i", 0.3419, 0, 0.0973], ["Ga", "4i", 0.3191, 0, 0.7627]]}}, "values": {"formation_energy_eV_per_atom": -0.512, "energy_above_hull_meV_per_atom": 71, "cohesive_energy_eV_per_atom": 4.24, "band_gap_eV": 0.0, "states_at_fermi_level_per_eV_per_atom": 0.45, "unenhanced_sommerfeld_coefficient_mJ_per_K2_per_mol_of_atoms": 1.06, "density_g_per_cm3": 10.47, "volume_Å3_per_atom": 14.68, "magnetic_order": "antiferromagnetic", "kind_of_order_is_decided_in_this_method": true, "net_moment_μB_per_formula_unit": 0.0, "dimensions_of_bonding": 3, "is_polar": false, "nearest_neighbours_Å": {"Mn–Pd": 2.56, "Pd–Ga": 2.58}, "neighbours": {"Mn": "8 Pd (2 at 2.56, 4 at 2.64 and 2 at 2.75 Å) and 4 Ga at 2.98 Å [cuboctahedron]", "Pd1": "1 Mn at 2.56 Å, 3 Ga (1 at 2.62 and 2 at 2.66 Å) and 8 Pd at 2.72 to 2.93 Å [cuboctahedron]", "Pd2": "3 Ga (1 at 2.58 and 2 at 2.76 Å) and 9 Pd at 2.65 to 2.89 Å [cuboctahedron]", "Pd3": "3 Mn (2 at 2.64 and 1 at 2.75 Å), 4 Ga (1 at 2.69, 2 at 2.76 and 1 at 2.84 Å) and 5 Pd (1 at 2.79, 2 at 2.80 and 2 at 2.86 Å) [cuboctahedron]", "Ga": "10 Pd at 2.58 to 2.84 Å and 2 Mn at 2.98 Å [cuboctahedron]"}, "lowest_mixture_of_other_formulas": [{"formula": "Mn2Pd5Ga", "space_group": "Pbam", "share_of_atoms": 0.444, "formation_energy_eV_per_atom": -0.572, "structure_is_from": "Alexandria"}, {"formula": "Pd13Ga5", "space_group": "C2/m", "share_of_atoms": 0.333, "formation_energy_eV_per_atom": -0.558, "structure_is_from": "the Materials Project"}, {"formula": "Pd2Ga", "space_group": "Pnma", "share_of_atoms": 0.222, "formation_energy_eV_per_atom": -0.645, "structure_is_from": "the Materials Project"}], "energy_above_that_mixture_meV_per_atom": 71}, "notes_on_the_results": {"notes": ["The formation energy is relative to antiferromagnetic δ-Mn (lower in r²SCAN than its usual form), fcc Pd (ferromagnetic in r²SCAN, unlike the real metal; the moments lower that metal by about 10 meV per Pd atom) and α-Ga."]}, "run_times": {"relaxation_and_ground_state": ["The learned potential PET-OMat, first guess at the structure, which DFT may not use (9 atoms): 13 s on 4 vCPUs (AMD EPYC).", "r²SCAN single point (9 atoms, 72 k-points, spin-polarised): 14 s on 4 vCPUs (Intel Xeon).", "r²SCAN single point, 9 runs (spin-polarised): from 9 s (9 atoms, 320 k-points, light settings) to 31 s (18 atoms, 192 k-points, light settings) on 16 vCPUs (AMD EPYC), summing to 3.0 min.", "r²SCAN relaxation, 4 runs (spin-polarised): from 28 s (9 atoms, 300 k-points, 9 steps) to 53 s (18 atoms, 336 k-points, 6 steps) on 16 vCPUs (AMD EPYC), summing to 2.4 min.", "r²SCAN single point with band energies (18 atoms, 336 k-points, bands at 258 k-points, spin-polarised): 83 s on 16 vCPUs (AMD EPYC).", "Together these used 1.8 vCPU-hours."]}}